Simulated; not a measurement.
{"film": "amorphous Ga–Zn oxide (Ga:Zn = 1:5)", "defect": "two H in an oxygen vacancy", "series": "Pairs of H in oxygen vacancies in amorphous Ga–Zn oxide (Ga:Zn = 1:5), from site to site", "method": "Plane-wave PAW DFT in our DFT code, at the one k-point (¼, ¼, ¼) and at the film's own fixed lattice. r²SCAN found the structures, with the middle of a smooth cutoff at 330 eV in the searches and then at 540 eV. HSE06, DD-PBE0 and HISS are single points at those structures, at 510 eV. DD-PBE0 has 1/ε∞ = 0.288 of exact exchange, by the film's calculated ε∞, and HISS is a double range-separated hybrid. An even number of electrons was relaxed without spin, and then tested for a lower magnetic state in r²SCAN, but in the hybrids only at saddles with a narrow gap. \"HSE06, relaxed\" is no single point, but has each structure converged again in HSE06. At each charge DFT relaxed starting structures about the site, and for a full shell that stayed there a learned potential proposed more. The lowest form at the site was taken, which needn't be the lowest in the cell. Where hops were searched, it then settled, step by step, into any lower minimum that it reaches with its electrons kept, either over less than 0.2 eV or, if that minimum is no hop away, by a way no higher than its lowest hop. Values are for the settled form unless they say otherwise. At charge 0 only forms with both H on metals were searched, and others may lie lower. At +2, which was searched less widely, the pair is H₂, or one H on metal with a hydroxyl near it. A formation energy has the Fermi level at the conduction edge, counts O from ½O₂ and H from ½H₂ at rest, and has Kumagai and Oba's correction for a charge's images. A level (q/q′) is the Fermi level at which those charges tie. Levels are counted from the same method's conduction edge in the perfect cell, with its atoms at rest, so a negative one is in the gap and a positive one in the band. That edge is at Γ, from a 2×2×2 mesh. Electrons that spread over more than a quarter of the atoms are the band's, and give no value. Atoms' shares and charges, lengths and harmonic wavenumbers are r²SCAN's. A free energy adds the ideal gas and three modes for each atom that comes or goes, and no other change in the film's vibrations or edges. To see whether the glass itself had relaxed, each full shell's form was undone, with any missing O put back in the best of up to 25 holes. A form one hop away wasn't, and may include such a gain. It's the end of one of the lowest few hops, and others may end lower. In, Ga and Zn count as bonded to O within 2.65, 2.35 and 2.5 Å, and to H within 2.45, 2.2 and 2.25. A bond to O is broken or made if it passes that by 0.15 Å on both sides. Coordinates are in Å from the O, the vacant site, the H or the middle of two H.", "film's_making": "The film is modelled by 7 cubic, periodic and stoichiometric cells of 150 atoms, with no surface and no hydrogen of their own. A learned potential cooled each from a melt, at 30 K/ps from 1,900 to 700 K, at no pressure. Most compositions were cooled more slowly, but those like this one then tend to crystallise. 1 more of this film's cells was dropped for beginning to crystallise. r²SCAN relaxed the cells to zero pressure, though a cube keeps a shear stress of about 1 GPa, and aged them: it put a vacancy (neutral, and +2) or a proton at each O, or a hydride beside each metal atom, relaxed, undid that and relaxed again, and kept any form that was over 0.04 eV lower with no O–O or metal–metal bond. A wider search can still find lower ones. A sputtered or ALD film isn't made so, and its structure may differ.", "known_errors": "At 34 sites r²SCAN's search was repeated with twice the effort and another seed. Of their 60 forms, 49 kept their energy within 0.05 eV. Seven came out lower, by up to 0.4 eV (about 30% of r²SCAN's gap), and four higher, by up to 0.75. Forms in five compositions were relaxed again in cells eight times as large, in r²SCAN at the lower cutoff and with no new search. Some bare vacancies then gave their electrons to the band, and fell by 0.4 to 1.5 eV (30% of r²SCAN's gap or more), so the small cell can hold forms that a film wouldn't. They were all three neutral ones whose filled level lay within 0.3 eV of the conduction edge, three of 13 from there to 0.7, and seven of nine at +1 within 0.6, but none of 13 deeper forms. With electrons kept at the defect, 39 levels moved by 0.05 eV (root mean square; 4% of that gap), and 81 formation energies by 0.06, but 20 others, in which more than five atoms move over 0.5 Å, by 0.18 (15%). At the same structures, 16 r²SCAN levels differed in VASP by 0.04 eV, and 40 formation energies by 0.07 (root mean squares; 3 and 5% of the gap). From each method's conduction edge, 29 levels lay on average 0.57 eV higher in r²SCAN than in the RPA with G₀W₀'s edge, and 0.40 higher in HSE06 (19 and 14% of G₀W₀'s gap). DD-PBE0's and HISS's differed from the RPA's by 2 and 5% of it (root mean squares), though their gaps are 17% wider.", "lab_check": "We found no measured thermodynamic level or formation energy of this defect in an amorphous film, so those and their trends with composition are unchecked. HSE06's gap of amorphous InGaZnO₄ is 21% under measured ones, and DD-PBE0's and HISS's are 8 to 9% over.", "cell": {"atoms": "Ga12 Zn60 O78", "side_Å": 12.46, "film's_density_g/cm³": 5.27}, "site": "cell 4, site 130 (GaZn3), an O that was chosen at random, apart from its cell's others", "that_O_in_the_perfect_film": {"its_metals_(and_how_many_O_each_has)": "Ga at 1.84 Å (4 O), Zn at 1.96 Å (4 O), Zn at 2.06 Å (4 O), Zn at 2.15 Å (4 O)", "Bader_charge_e": -1.3, "electron's_potential_energy_over_the_mean_at_O_eV": -0.46, "atoms_within_3.5_Å_xyz": "O 0.00 0.00 0.00; Ga -0.89 -1.33 0.89; Zn 0.20 -0.27 -1.93; Zn -0.31 1.96 0.54; Zn 2.04 -0.60 0.27; O 0.46 -1.97 1.94; O 2.50 0.39 -1.36; O -0.35 -1.97 -2.39; O -2.20 2.22 -0.02; O 1.25 2.88 -0.25; O -0.45 1.90 2.50; O 0.44 1.34 -2.86; O -2.28 -1.08 2.09; Ga 1.79 2.08 -1.79; O -1.87 -2.72 0.13; O 2.11 -2.63 -0.37; O 2.72 -0.25 2.05"}, "cell's_gap_eV": {"r²SCAN": 1.33, "HSE06": 2.53, "DD-PBE0": 3.6, "HISS": 3.41, "HSE06, relaxed": 2.57}, "calculated_static_permittivity_in_the_correction": 11.1, "charges": [{"charge": "+2", "starting_structures": "31, of which 3 went to another place or bonding", "hydrogen_is": "one H on metal and a hydroxyl", "hydrogen": [{"nearest_O_Å": 2.761, "its_metals": "Ga at 1.61 Å (3 O), Zn at 1.86 Å (3 O)", "other_H_Å": 2.92, "Bader_charge_e": -0.42}, {"nearest_O_Å": 0.968, "next_O_Å": 3.02, "between_those_O_Å": 3.16, "nearest_O's_metals": "Zn at 2.02 Å (4 O), Zn at 2.10 Å (4 O), Zn at 2.10 Å (4 O)", "other_H_Å": 2.92, "Bader_charge_e": 0.57}], "from_the_chosen_site_Å": 1.14, "film's_change": {"furthest_move": "Zn by 1.24 Å", "move_over_0.5_Å": "2 Zn and 3 O", "bonds_broken": "3 Zn–O", "bonds_made": "1 Ga–O and 3 Zn–O"}, "atoms_within_3.5_Å_xyz": "H -0.37 -0.79 -1.17; H 0.37 0.79 1.17; O -0.20 1.56 1.34; Ga -0.64 -2.02 -0.16; Zn -0.15 2.47 -0.56; O 0.94 -2.32 0.72; O -1.85 1.70 -0.99; O -1.89 -1.78 1.18; Zn 0.71 -1.10 -2.66; O 1.67 2.31 -1.09; Zn 2.68 -1.56 -0.38; Zn -1.81 0.97 2.56; O 2.62 -0.44 -2.03; O 3.04 -0.91 1.39", "H's_wavenumbers_cm⁻¹": [3723, 1682, 888, 812, 694, 615], "formation_energy_eV": {"r²SCAN": 2.89, "HSE06": 3.33, "DD-PBE0": 4.25, "HISS": 4.31, "HSE06, relaxed": 3.41}, "of_which_the_images'_correction_in_r²SCAN_eV": 0.48, "to_add_for_a_free_energy_eV": {"for its O, against 0.2 bar of O₂": {"100 °C": -0.39}, "for its H, against 0.05 bar of H₂": {"100 °C": 0.75}, "note": "Those two gases can't be in equilibrium together. In H₂, water sets a far lower potential for O, which wasn't calculated."}}, {"charge": "+1", "starting_structures": "2, of which 1 trapped their charge elsewhere in the film and 1 gave electrons to the conduction band", "no_form": "r²SCAN found none here, and the hybrids weren't tried."}, {"charge": "0", "starting_structures": "39, of which 5 went to another place or bonding", "hydrogen_is": "two H on metals", "hydrogen": [{"nearest_O_Å": 2.767, "its_metals": "Ga at 1.58 Å (3 O), Zn at 2.10 Å (2 O)", "other_H_Å": 2.337, "Bader_charge_e": -0.42}, {"nearest_O_Å": 2.523, "its_metals": "Zn at 1.67 Å (2 O), Zn at 1.88 Å (3 O), Zn at 2.04 Å (4 O)", "other_H_Å": 2.337, "Bader_charge_e": -0.46}], "from_the_chosen_site_Å": 0.67, "film's_change": {"furthest_move": "O by 0.58 Å", "move_over_0.5_Å": "2 O", "bonds_made": "1 Zn–O"}, "atoms_within_3.5_Å_xyz": "H -1.06 -0.48 -0.13; H 1.06 0.48 0.13; Zn 0.65 -0.21 -1.34; Ga -0.58 -1.50 0.97; Zn 0.39 2.11 0.80; O 1.08 -1.66 1.75; O -1.49 2.28 0.26; Zn 2.69 -0.68 0.55; O 0.37 -1.87 -2.10; O 1.15 1.20 -2.54; O -1.78 -1.36 2.39; O 0.22 1.89 2.73; O -1.23 -3.17 0.53", "H's_wavenumbers_cm⁻¹": [1773, 1363, 996, 827, 661, 634], "formation_energy_eV": {"r²SCAN": 3.94, "HSE06": 3.87, "DD-PBE0": 3.91, "HISS": 4.16, "HSE06, relaxed": 3.89}, "a_lower_form_one_hop_away": {"hop": "from two H on metals to H₂", "barrier_in_r²SCAN_eV": 1.43, "formation_energy_eV": {"r²SCAN": 3.71, "HSE06": 3.69, "DD-PBE0": 3.76, "HISS": 4.06, "HSE06, relaxed": 3.71}}, "to_add_for_a_free_energy_eV": {"for its O, against 0.2 bar of O₂": {"100 °C": -0.39}, "for its H, against 0.05 bar of H₂": {"100 °C": 0.62}, "note": "Those two gases can't be in equilibrium together. In H₂, water sets a far lower potential for O, which wasn't calculated."}}], "level_(+2/0)_from_the_conduction_edge_eV": {"r²SCAN": 0.53, "HSE06": 0.27, "DD-PBE0": -0.17, "HISS": -0.07, "HSE06, relaxed": 0.24}, "that_level_with_the_lower_forms_one_hop_away_eV": {"r²SCAN": 0.41, "HSE06": 0.18, "DD-PBE0": -0.25, "HISS": -0.12, "HSE06, relaxed": 0.15}, "stable_charge_at_the_conduction_edge,_before_any_hop": {"r²SCAN": "+2", "HSE06": "+2", "DD-PBE0": "0", "HISS": "0", "HSE06, relaxed": "+2"}, "those_methods_agree_on_it": false, "formation_energy_of_this_site's_vacancy_with_no_H,_before_any_settling_elsewhere,_by_charge_eV": {"+2": {"r²SCAN": 4.73, "HSE06": 5.21, "DD-PBE0": 6.19, "HISS": 6.36, "HSE06, relaxed": 5.28}, "0": {"r²SCAN": 3.65, "HSE06": 3.51, "DD-PBE0": 3.6, "HISS": 3.95, "HSE06, relaxed": 3.53}}, "energy_of_filling_it_from_H₂,_for_each_H,_with_electrons_at_the_conduction_edge_eV": {"from charge 0 to 0": {"r²SCAN": 0.14, "HSE06": 0.18, "DD-PBE0": 0.16, "HISS": 0.1, "HSE06, relaxed": 0.18}, "from charge +2 to 0": {"r²SCAN": -0.4, "HSE06": -0.67, "DD-PBE0": -1.14, "HISS": -1.1, "HSE06, relaxed": -0.7}}, "note_on_the_runs": "A run of rough relaxations has up to four, with the time of all and the steps of the longest.", "run_times": ["rough r²SCAN relaxations of a search, in our DFT code, 28 runs (150 to 151 atoms): 84 to 2,360 s each on 4 vCPUs (AMD EPYC, Intel Xeon).", "relaxations with a learned potential, and not DFT, 2 runs (151 atoms): 6 to 7 s each on one shared H100.", "r²SCAN relaxation and single point, in our DFT code, 3 runs (150 to 151 atoms): 141 to 344 s each on 8 vCPUs (AMD EPYC, Intel Xeon).", "single points in HSE06, DD-PBE0, HISS, with the search for lower states, in our DFT code, 2 runs (151 atoms): 37 to 43 s each on one H100.", "HSE06 relaxation and single point, in our DFT code, 2 runs (151 atoms): 21 to 28 s each on one H100.", "r²SCAN force constants by finite differences, in our DFT code, 3 runs (150 to 151 atoms): 267 to 980 s each on 8 vCPUs (AMD EPYC, Intel Xeon).", "the molecule O₂ in each method, in our DFT code (2 atoms): 270 s on 8 vCPUs (AMD EPYC).", "the molecule H₂ in each method, in our DFT code (2 atoms): 46 s on one H200.", "rough r²SCAN relaxations of a search, in our DFT code (150 atoms): 7 s on one H200.", "r²SCAN relaxation and single point, in our DFT code (150 atoms): 11 s on one H200.", "single points in HSE06, DD-PBE0, HISS, with the search for lower states, in our DFT code (150 atoms): 37 s on one H200.", "HSE06 relaxation and single point, in our DFT code (150 atoms): 18 s on one H200.", "single points in r²SCAN, HSE06, DD-PBE0, HISS, with the search for lower states, in our DFT code (150 atoms): 104 s on one H200.", "single points in HSE06, with the search for lower states, in our DFT code (150 atoms): 29 s on one H200."]}